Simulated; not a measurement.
{"formula": "KLiSiAs2", "space_group": "C2/m", "property": "spin–orbit splittings at the band edges", "method": {"name": "r²SCAN with spin–orbit coupling", "program": "dft", "known_error": "In our tests on 11 semiconductors with no atom heavier than tellurium, r²SCAN's split-off energies were typically 5% under the measured ones (in Carrier and Wei, arXiv:cond-mat/0403409), while its gaps are usually too narrow, and its spin splittings have had only one test against measurement (Sakano et al., arXiv:1205.3005)."}, "notes": ["The bands, and so the gap, were made self-consistent with spin–orbit coupling, with no atom moved.", "The crystal has an inversion, which with time reversal keeps every level twofold, so no band's spins are split.", "Coordinates of k are in the reciprocal axes of the conventional cell."], "caution": "The crystal's structure or ground state is in some doubt; see the notes after the results.", "structure": {"cell": {"a": 13.352, "b": 3.912, "c": 10.343, "beta": 120.34}, "sites": [["K", "4i", 0.1776, 0, 0.137], ["Li", "4i", 0.3469, 0, 0.575], ["Si", "4i", 0.0259, 0, 0.6659], ["As", "4i", 0.1509, 0, 0.5688], ["As", "4i", 0.4556, 0, 0.1816]], "relaxed_in": "r²SCAN", "starting_structure": "a calculated one from the Alexandria database"}, "values": {"r²SCAN_gap_without_the_coupling_eV": 0.23, "r²SCAN_gap_with_the_coupling_eV": 0.23, "valence_top_at": "zone-boundary point k = (1, 0, −0.5)", "conduction_bottom_at": "Γ", "valence_spin_splitting_meV": 0, "valence_spin_splitting_coefficient_α_eV_Å": 0, "conduction_spin_splitting_meV": 0, "conduction_spin_splitting_coefficient_α_eV_Å": 0}, "ground_state": {"method": "r²SCAN", "program": "dft", "energy_above_hull_meV_per_atom": 24, "magnetic_order": "none"}, "notes_on_the_results": {"notes": ["Without the coupling, neither edge is a threefold level that lies clear of the other bands, so no split-off energy is given.", "The remaining notes are on the crystal's structure and ground state.", "In r²SCAN, a gap as narrow as this crystal's is often half the real one, or less."]}, "run_times": {"this_property": ["r²SCAN+SOC single point with band energies (10 atoms, 81 k-points, with a search for the band edges over many further k-points): 23 s on 16 vCPUs (Intel Xeon)."]}}